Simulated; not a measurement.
{"formula": "MnAu7", "space_group": "Fm-3m", "property": "Bader charges", "method": {"name": "r²SCAN, with Bader's analysis of the density", "program": "our DFT code", "known_error": "In our tests on over 100 crystals, our DFT code's and VASP's mean charges of an element differed by 0.01 e in the median, and by about 0.3 e at most, in perchlorates, where our DFT code's match a calculation with all the electrons."}, "notes": ["Sites are numbered by element in the order of the structure's list, and are given only where an element's atoms differ by 0.05 e or more.", "A Bader charge is not an oxidation state: in a salt it's usually smaller, and in an alloy it also counts how the atoms share the space.", "Our own script averages the atoms' charges, and gives any maximum of the density on a bond between two like atoms of a non-metal or metalloid to those atoms.", "Electrons between the atoms, as in an electride, count as an atom's unless the density has a maximum there.", "The values leave out spin–orbit coupling.", "The remaining notes are on the crystal's structure and ground state.", "r²SCAN can give a metal moments that are too large, or that the real one lacks, and can choose the wrong order."], "caution": "The crystal's structure or ground state is in some doubt; see the notes after the results.", "values": {"mean_charges_e": {"Mn": 1.07, "Au": -0.15}, "charges_of_unlike_sites_e": {"Au1": 0.01, "Au2": -0.18}, "mean_basin_volumes_Å3": {"Mn": 11.6, "Au": 18.2}}, "structure": {"cell": {"a": 8.223}, "sites": [["Mn", "4a", 0, 0, 0], ["Au", "4b", 0.5, 0.5, 0.5], ["Au", "24d", 0, 0.25, 0.25]], "relaxed_in": "r²SCAN", "starting_structure": "a calculated one from the Alexandria database"}, "ground_state": {"method": "r²SCAN", "program": "our DFT code", "energy_above_hull_meV_per_atom": 43, "magnetic_order": "antiferromagnetic"}, "repeats": [{"of": "Bader's analysis", "report": ["The program critic2 divided VASP's r²SCAN density of our DFT code's structure among the atoms by Bader's method.", "Bader charges, in e, as each element's mean: Mn +1.05 and Au −0.15.", "Where an element's atoms differ, their charges by site are: Au1 +0.01 and Au2 −0.18."]}], "notes_on_the_results": {"notes": ["The remaining notes are on the crystal's structure and ground state.", "Another structure of this formula, one from Alexandria in space group I4/mmm, lies 34 meV per atom below the crystal."]}, "run_times": {"this_property": ["Our DFT code, r²SCAN single point with Bader charges (16 atoms, 360 k-points, spin-polarised): 46 s on 16 vCPUs (AMD EPYC)."]}}